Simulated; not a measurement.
{"formula": "ScMo2Mn9", "space_group": "C2", "property": "altermagnetism and spin splitting", "method": {"name": "r²SCAN", "program": "dft", "known_error": "Its classing of a given order agreed with a second analysis for all 137 antiferromagnets in our tests, so it is as sure as the calculated order and structure."}, "notes": ["The remaining notes are on the crystal's structure and ground state.", "A non-collinear magnetic order, of which none was calculated, may be lower.", "r²SCAN can give a metal moments that are too large, or that the real one lacks, and can choose the wrong order.", "r²SCAN's large moments on Mn made several metals' volumes over 5% too large in our tests."], "caution": "The crystal's structure or ground state is in some doubt; see the notes after the results.", "values": {"is_altermagnet": false, "largest_spin_moment_within_a_sphere_μB": 3.38}, "structure": {"cell": {"a": 8.671, "b": 5.001, "c": 8.621, "beta": 109.37}, "sites": [["Sc", "2a", 0, 0, 0], ["Mo", "4c", 0.1473, 0.9783, 0.4403], ["Mn", "2b", 0, 0.5, 0.5], ["Mn", "4c", 0.086, 0.4596, 0.2565], ["Mn", "4c", 0.1612, 0.2144, 0.7381], ["Mn", "4c", 0.1659, 0.5158, 0.9971], ["Mn", "4c", 0.1696, 0.7288, 0.7362]], "relaxed_in": "r²SCAN", "starting_structure": "a calculated one from the Alexandria database"}, "ground_state": {"method": "r²SCAN", "program": "dft", "energy_above_hull_meV_per_atom": 132, "magnetic_order": "antiferromagnetic"}, "notes_on_the_results": {"notes": ["In the calculated order, spins are opposed in all of the Mn1–Mn5 pairs at 2.37 Å and in all of the Mn2–Mn5 pairs at 2.40 Å. An element's sites are numbered as they come in the structure. The real crystal's pattern can be another.", "It isn't an altermagnet, since a translation takes one spin's atoms to the other's, which makes the two spins' bands the same at every k-point. None of the orders that were searched is one.", "The remaining notes are on the crystal's structure and ground state.", "The crystal's relaxation began in space group R-3m with 12 atoms in the primitive cell, and didn't keep that symmetry.", "Against the structure on which the magnetic orders were first compared, the lowest one's relaxation strains the crystal by up to 1.8% and shifts atoms by up to 0.17 Å."]}}